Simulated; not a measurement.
{"material": "amorphous SiO₂/largely crystalline HfO₂ with an oxide layer of 50% Ca and 50% Na", "family": "dipole layers between amorphous silica and largely crystalline hafnia", "design": {"dopant": "Na", "codopant": "Ca", "share": 50}, "added_cations_1e14_per_cm2": {"Ca": 3.63, "Na": 3.63}, "method": "Learned potentials made this structure. NEP89 quenched the two films, and PET-MAD relaxed them, and then, with every mass set to 25 u, melted the middle of the stack at 5000 K, held it at 3200 K for 4.5 ps, cooled it to 1400 K in 9 ps and then to 100 K, and relaxed it. r²SCAN at 500 eV (PAW, Γ point, dipole correction) then relaxed it for up to 12 steps, towards 0.12 eV/Å. Atoms tagged 0 stayed where the potentials put them, and those tagged 2 moved as one body. The undoped stacks' and crystalline oxides' values were calculated beforehand in the DFT code, with the same PAW files. A threshold shift is the vacuum step of a blank, which is the same stack with a layer of HfO₂, less this stack's.", "check_against_measurements": "This method missed its check: for six elements, differences between mean shifts were 0.32 V off, where 0.25 was allowed and predicting no change gives 0.44. That supports a large change's direction, and not its size. The other quantities are unchecked. No measured shift was compared for Ca. No measured shift was compared for Na.", "limits": "There is no silicon channel, gate metal or fixed charge, and the layer was put at the interface by hand. The potentials have no explicit long-range electrostatics. PET-MAD's energies favour large dipoles more than r²SCAN's do, so it probably exaggerates differences between layers. The slab's free faces can set its gap. The melt's height is fixed by an assumed volume for each oxide, which the added thickness mostly repeats.", "note": "This is one small glass. Its step scatters from glass to glass by 0.6 to 1.2 V, depending on the layer, so only the mean of many is a prediction. A state's shares are as the DFT code divides it among the atoms, and another division would give other shares.", "zero_of_the_shifts": "The blank only adds HfO₂ to HfO₂, which should shift nothing, yet its vacuum step lies 0.26 ± 0.05 V from that of the stack with no layer, for an unknown cause. So the zero of these shifts is unsure by about that much, and those from the blank were mostly more negative than the measured ones.", "threshold_shift_of_all_cells_V": {"mean": -1.185, "standard_error": 0.087, "cells": 128, "mean_from_the_stack_with_no_layer": -0.92}, "r2SCAN": {"vacuum_step_hafnia_less_silica_eV": 0.057, "slab_gap_eV": 3.944, "highest_filled_state_shares": {"O": 0.93, "Si": 0.0, "Hf": 0.05, "Na": 0.01, "Ca": 0.01}, "lowest_empty_state_shares": {"O": 0.59, "Si": 0.09, "Hf": 0.26, "Na": 0.02, "Ca": 0.04}, "threshold_shift_V": -2.056, "largest_force_left_eV_per_angstrom": 0.119, "dopants": {"Ca": {"effective_coordination_number": 4.45, "oxygen_bond_angstrom": 2.322, "share_of_its_oxygens_on_Si": 0.6, "share_of_its_oxygens_on_Hf": 0.53}, "Na": {"effective_coordination_number": 4.59, "oxygen_bond_angstrom": 2.363, "share_of_its_oxygens_on_Si": 0.38, "share_of_its_oxygens_on_Hf": 0.67}}, "Si_O_Si_bridges": 44, "oxygens_on_one_Si": 8, "O_O_bonds": 0}, "HSE06_on_that_structure": {"vacuum_step_hafnia_less_silica_eV": -0.003, "slab_gap_eV": 4.963}, "structure_from_the_learned_potentials": {"cell_angstrom": [10.5, 10.5, 28.0], "elements": "O O O O Si O O Si O O O Si O O Si O O Si O O O O O O O O O O Si O Si O Si O O Si O Si O O O O Si O Si O O Si O O Si Si Si O O Si O O O O O Si Si O Si Si O Si Si Si O O O O O O O O O O O Hf Hf O Hf Hf O O O O O O O O O O O O O Hf O Hf O Hf O O O Hf O O O O Hf O O O O O Hf O Hf O Hf Hf Hf Hf Hf Hf Hf Hf O O O Hf Hf O O Hf O O O Hf O Hf O Na Ca Ca O O Na Na O Na O Ca O Ca", "tags": "10111101010011110011001101001001100010001001010101010111000000010100100111211111222121211122212122222212121112221111221211211111212212222222111211111111111111", "positions_angstrom": [[1.332, 1.819, 9.799], [8.316, 8.392, 5.29], [6.34, 5.588, 12.268], [2.144, 7.359, 13.927], [3.842, 3.653, 10.119], [1.07, 6.259, 11.701], [6.318, 6.711, 5.112], [4.851, 4.957, 12.562], [1.421, 1.264, 5.366], [6.091, 0.656, 10.319], [6.534, 1.057, 5.791], [5.37, 5.598, 5.804], [3.725, 10.071, 9.966], [4.406, 4.944, 9.268], [10.018, 9.608, 10.486], [3.664, 5.981, 12.178], [9.181, 1.003, 5.432], [1.27, 0.757, 8.663], [9.836, 0.467, 11.39], [6.966, 10.499, 15.139], [0.269, 9.429, 5.567], [5.67, 9.144, 5.599], [10.119, 8.317, 11.45], [5.432, 8.095, 10.5], [2.613, 5.385, 7.407], [8.94, 6.014, 12.277], [7.86, 4.992, 7.968], [8.038, 2.604, 7.149], [7.808, 4.826, 12.008], [3.978, 0.631, 5.567], [2.709, 4.539, 6.023], [9.542, 6.314, 9.775], [3.91, 8.407, 10.215], [3.137, 3.019, 6.32], [5.168, 0.045, 7.864], [8.206, 8.943, 8.191], [3.362, 7.444, 8.986], [0.126, 0.5, 5.949], [1.202, 4.577, 5.43], [2.591, 0.856, 7.736], [2.255, 4.019, 10.309], [9.595, 8.329, 7.612], [6.825, 8.054, 5.873], [2.844, 8.284, 11.476], [2.78, 1.459, 6.235], [4.186, 2.207, 9.425], [8.992, 4.563, 5.628], [10.054, 6.682, 11.293], [10.44, 6.802, 5.638], [1.583, 0.644, 12.95], [10.389, 5.257, 6.111], [2.394, 6.973, 12.403], [3.793, 6.082, 8.247], [0.776, 9.877, 9.482], [10.016, 3.682, 9.617], [0.211, 1.332, 12.564], [3.939, 5.173, 5.135], [8.042, 10.459, 7.625], [7.034, 8.044, 7.502], [0.086, 0.824, 7.562], [4.993, 6.322, 7.204], [9.786, 8.22, 5.997], [7.77, 4.099, 6.618], [8.523, 9.243, 9.772], [9.235, 4.966, 8.838], [4.837, 0.661, 9.349], [6.305, 4.276, 5.96], [5.329, 0.082, 6.241], [0.843, 3.219, 10.414], [7.97, 1.132, 6.514], [10.423, 5.112, 7.746], [0.923, 2.24, 17.206], [7.215, 2.954, 18.492], [6.774, 10.499, 18.632], [5.656, 7.076, 22.834], [1.531, 8.683, 17.629], [4.338, 3.419, 19.239], [4.228, 0.115, 19.219], [4.914, 1.544, 16.845], [7.994, 3.476, 12.859], [8.418, 1.825, 21.072], [1.698, 8.822, 22.46], [4.285, 0.073, 21.361], [5.277, 4.45, 16.978], [9.532, 3.575, 21.361], [9.348, 6.509, 17.213], [5.697, 5.319, 20.878], [3.553, 6.544, 16.664], [6.758, 3.084, 15.278], [9.671, 7.054, 19.122], [8.098, 7.071, 22.886], [2.846, 0.072, 22.885], [3.169, 5.323, 21.073], [0.571, 6.316, 16.216], [0.405, 7.074, 22.832], [7.509, 6.066, 16.658], [5.656, 3.572, 22.836], [0.448, 8.821, 20.875], [2.846, 3.572, 22.888], [1.698, 5.322, 22.46], [8.097, 0.072, 22.884], [6.95, 8.821, 22.462], [2.564, 3.466, 15.531], [1.698, 1.82, 22.46], [2.987, 9.577, 15.577], [0.446, 5.323, 20.874], [9.16, 8.642, 17.075], [0.012, 8.881, 18.778], [4.491, 7.143, 19.178], [3.169, 1.824, 21.072], [8.42, 8.822, 21.071], [8.418, 5.324, 21.07], [1.11, 4.102, 16.766], [5.725, 8.942, 16.816], [4.619, 3.662, 11.549], [4.789, 4.587, 14.098], [8.097, 3.574, 22.888], [5.696, 1.814, 20.878], [2.188, 7.711, 15.96], [0.446, 1.814, 20.876], [7.375, 4.05, 16.881], [5.031, 9.36, 13.49], [6.949, 1.821, 22.462], [5.263, 9.024, 18.745], [4.892, 10.202, 15.236], [3.997, 5.335, 18.304], [4.538, 3.08, 15.416], [7.806, 10.172, 16.922], [4.283, 3.574, 21.364], [5.585, 1.851, 18.721], [2.846, 7.072, 22.886], [5.697, 8.82, 20.878], [8.625, 1.344, 16.411], [9.535, 0.073, 21.359], [6.949, 5.322, 22.462], [3.169, 8.822, 21.071], [0.406, 3.574, 22.83], [4.284, 7.074, 21.361], [5.656, 0.074, 22.834], [0.405, 0.073, 22.832], [9.657, 0.048, 19.209], [7.959, 1.711, 14.325], [2.136, 4.718, 18.271], [9.535, 7.073, 21.359], [0.374, 2.84, 11.913], [2.145, 2.014, 19.07], [3.562, 0.114, 12.382], [7.762, 2.093, 10.936], [4.161, 1.41, 14.326], [7.774, 4.441, 10.426], [6.428, 6.177, 9.698], [5.533, 6.556, 15.512], [9.958, 1.516, 13.98], [9.491, 2.064, 18.33], [9.462, 4.402, 17.207], [6.665, 9.414, 11.912], [7.423, 0.828, 12.703], [1.696, 1.115, 15.318]]}, "structure_after_r2SCAN": {"cell_angstrom": [10.5, 10.5, 28.0], "elements": "O O O O Si O O Si O O O Si O O Si O O Si O O O O O O O O O O Si O Si O Si O O Si O Si O O O O Si O Si O O Si O O Si Si Si O O Si O O O O O Si Si O Si Si O Si Si Si O O O O O O O O O O O Hf Hf O Hf Hf O O O O O O O O O O O O O Hf O Hf O Hf O O O Hf O O O O Hf O O O O O Hf O Hf O Hf Hf Hf Hf Hf Hf Hf Hf O O O Hf Hf O O Hf O O O Hf O Hf O Na Ca Ca O O Na Na O Na O Ca O Ca", "tags": "10111101010011110011001101001001100010001001010101010111000000010100100111211111222121211122212122222212121112221111221211211111212212222222111211111111111111", "positions_angstrom": [[1.325, 1.83, 9.785], [8.316, 8.392, 5.29], [6.34, 5.633, 12.204], [2.041, 7.324, 13.749], [3.875, 3.65, 10.101], [1.058, 6.234, 11.519], [6.318, 6.711, 5.112], [4.848, 5.005, 12.48], [1.421, 1.264, 5.366], [6.1, 0.648, 10.285], [6.534, 1.057, 5.791], [5.37, 5.598, 5.804], [3.708, 10.091, 9.929], [4.42, 4.948, 9.249], [9.989, 9.627, 10.481], [3.665, 6.004, 12.006], [9.181, 1.003, 5.432], [1.27, 0.757, 8.663], [9.751, 0.512, 11.33], [6.764, 10.554, 15.158], [0.269, 9.429, 5.567], [5.67, 9.144, 5.599], [10.113, 8.33, 11.436], [5.418, 8.11, 10.415], [2.613, 5.385, 7.407], [8.949, 6.024, 12.238], [7.86, 4.992, 7.968], [8.038, 2.604, 7.149], [7.802, 4.848, 11.974], [3.978, 0.631, 5.567], [2.709, 4.539, 6.023], [9.483, 6.361, 9.723], [3.897, 8.425, 10.144], [3.137, 3.019, 6.32], [5.168, 0.045, 7.864], [8.206, 8.943, 8.191], [3.34, 7.466, 8.92], [0.126, 0.5, 5.949], [1.202, 4.577, 5.43], [2.591, 0.856, 7.736], [2.297, 3.993, 10.326], [9.595, 8.329, 7.612], [6.825, 8.054, 5.873], [2.8, 8.287, 11.366], [2.78, 1.459, 6.235], [4.203, 2.218, 9.381], [8.992, 4.563, 5.628], [10.033, 6.701, 11.229], [10.44, 6.802, 5.638], [1.4, 0.52, 12.929], [10.389, 5.257, 6.111], [2.363, 6.949, 12.248], [3.793, 6.082, 8.247], [0.764, 9.888, 9.49], [10.063, 3.73, 9.638], [0.106, 1.335, 12.55], [3.939, 5.173, 5.135], [8.042, 10.459, 7.625], [7.034, 8.044, 7.502], [0.086, 0.824, 7.562], [4.993, 6.322, 7.204], [9.786, 8.22, 5.997], [7.77, 4.099, 6.618], [8.508, 9.236, 9.765], [9.235, 4.966, 8.838], [4.837, 0.671, 9.34], [6.305, 4.276, 5.96], [5.329, 0.082, 6.241], [0.868, 3.228, 10.43], [7.97, 1.132, 6.514], [10.423, 5.112, 7.746], [0.659, 2.272, 17.003], [6.868, 2.93, 18.325], [6.324, 10.529, 18.503], [5.155, 7.059, 22.599], [1.188, 8.695, 17.404], [3.892, 3.388, 19.015], [3.762, 0.107, 18.981], [4.535, 1.534, 16.648], [7.94, 3.51, 12.844], [7.917, 1.807, 20.837], [1.197, 8.804, 22.226], [3.784, 0.056, 21.126], [4.981, 4.427, 16.828], [9.031, 3.558, 21.126], [9.053, 6.502, 16.95], [5.195, 5.302, 20.643], [3.268, 6.543, 16.471], [6.521, 3.038, 15.164], [9.289, 7.036, 18.88], [7.596, 7.054, 22.652], [2.345, 0.055, 22.65], [2.668, 5.306, 20.838], [0.29, 6.307, 15.944], [-0.096, 7.057, 22.598], [7.219, 6.07, 16.426], [5.155, 3.555, 22.601], [-0.053, 8.804, 20.641], [2.345, 3.555, 22.654], [1.196, 5.305, 22.226], [7.596, 0.055, 22.65], [6.449, 8.804, 22.227], [2.32, 3.457, 15.305], [1.197, 1.803, 22.226], [2.806, 9.545, 15.435], [-0.055, 5.306, 20.64], [8.87, 8.609, 16.837], [-0.342, 8.839, 18.55], [4.03, 7.146, 18.976], [2.668, 1.806, 20.837], [7.919, 8.804, 20.837], [7.916, 5.306, 20.836], [0.809, 4.117, 16.478], [5.448, 8.891, 16.675], [4.691, 3.673, 11.502], [4.67, 4.668, 14.008], [7.596, 3.557, 22.653], [5.195, 1.797, 20.644], [1.924, 7.701, 15.764], [-0.055, 1.796, 20.642], [7.066, 4.067, 16.736], [4.918, 9.342, 13.404], [6.448, 1.803, 22.228], [4.824, 9.024, 18.538], [4.718, 10.217, 15.14], [3.65, 5.318, 18.114], [4.282, 3.08, 15.22], [7.618, 10.216, 16.963], [3.782, 3.556, 21.13], [5.21, 1.856, 18.524], [2.345, 7.055, 22.651], [5.196, 8.803, 20.643], [8.475, 1.34, 16.336], [9.034, 0.056, 21.124], [6.448, 5.305, 22.228], [2.668, 8.805, 20.836], [-0.095, 3.557, 22.596], [3.783, 7.057, 21.127], [5.155, 0.056, 22.599], [-0.096, 0.056, 22.598], [9.102, -0.047, 18.858], [7.827, 1.695, 14.334], [1.777, 4.761, 18.0], [9.033, 7.056, 21.124], [0.405, 2.832, 11.923], [1.847, 2.074, 18.817], [3.375, 0.03, 12.336], [7.689, 2.096, 10.963], [4.014, 1.411, 14.116], [7.806, 4.451, 10.392], [6.466, 6.212, 9.651], [5.283, 6.669, 15.408], [9.841, 1.563, 13.944], [9.286, 2.108, 18.214], [9.163, 4.399, 16.99], [6.585, 9.417, 11.913], [7.388, 0.798, 12.691], [1.508, 1.069, 15.273]]}, "run_times": ["melt and quench of 2 cells with the learned potential PET-MAD, 64 runs (158 atoms): 2,185 to 5,118 s each on 4 vCPUs (AMD EPYC, Intel Xeon).", "r²SCAN relaxation, 128 runs (158 atoms): 114 to 1,376 s each on 16 vCPUs (AMD EPYC, Intel Xeon).", "HSE06 single point, 4 runs (158 atoms): 381 to 628 s each on 16 vCPUs (AMD EPYC)."]}